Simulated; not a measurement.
{"title": "the first reaction of H₂O₂ near the Si–Ge dimer bond of (*GeH)(*Si)₂SiH, on Si₀.₅Ge₀.₅(100)-(2×1), with one H on each dimer atom, at site 6", "sort": "an etchant's first reaction at a bond", "process": "chemical etching, by neutral molecules or atoms in a vacuum, with no ions, light or solvent", "equation": "the surface + H₂O₂(g) → H₂O (near the surface, with no covalent bond to it) + O (on a further Ge50 and a further Si53), with the surface's Ge50–Si53 parted", "notation": "A star marks an atom that is bound to the rest of the solid, a dot a dangling bond, and (g) one molecule or atom in the gas.", "surface": "Si₀.₅Ge₀.₅(100)-(2×1), with one H on each dimer atom.", "molecules": ["H₂O₂, hydrogen peroxide"], "method": {"slab": "The slab was cut from the bulk crystal, with 7 atomic layers and an H-capped back. The lowest 2 layers and their H are held. For this record DFT relaxed all but the 32 held atoms of the slab's 80 (Ge₂₈Si₂₈H₂₄), in a periodic cell of 11.07 by 11.07 Å at 90° (1.22 nm²) that is 27.5 Å high. The cell's sides and the held atoms' places were set beforehand, with our DFT code, another plane-wave PAW code.", "dft": "Plane-wave PAW DFT in VASP 6.6.1, with a cutoff of 500 eV, a 2×2 mesh of k-points shifted from Γ by 0.5 and 0.5 of a step, Gaussian smearing of 0.01 eV and a dipole correction. Each gas is one molecule in a box, at the same cutoff. The PAW datasets are VASP's Ge_GW, Ge_d, H_GW, O_GW_new and Si, whose projectors are applied in real space on slabs. Of an element's two, the one with the d shell as valence is for its atoms in the bonds that the search named, those that leave, those bound to N, O or F before the step, and a gas's. Structures were converged on r²SCAN+rVV10's own forces, to 0.03 eV/Å unless a doubt says otherwise, by our optimiser, in which a learned potential only chooses the next point. Each energy is then a single point from a fresh start, with its total moment held at a whole number. Where a closed shell on a slab had orbitals that polarise easily, or a narrow gap, a start with opposed moments was tried too, and a triplet if that won, if the gap was narrow or, in r²SCAN+rVV10, if one atom had filled and empty levels close together. A molecule with a small gap was tried at other total moments. Other methods began from r²SCAN+rVV10's moments, and on a slab kept an open shell's total. The lowest state is given, and that search can miss a lower one. The values in HSE06-D3(BJ), rev-vdW-DF2 and RPBE are such single points on r²SCAN+rVV10's structures, and not those methods' own minima or saddles. RPBE has no dispersion term, so can put a state that dispersion binds, as it does a large adsorbed molecule, far too high. Short launches in RPBE start each run, seed its spins, and print the charges of r²SCAN+rVV10's orbitals, which they then hold still. Their energies and forces, of which VASP can warn, aren't used. HSE06's exact exchange is on VASP's coarser grid (PRECFOCK = Fast), which by an estimate puts about 1% of such cases off by 0.02 to 0.05 eV, or over 10% of a small value.", "search": "Paths were searched with the potential PET-MAD (PET-MAD-S 1.6, learned from r²SCAN without spin), with D3(BJ) added. From 3 choices of reacting atoms it relaxed 112 poses with the bonds half made, tried to climb from 17 of them to saddles, and drove the bonds from 10 other starts, and found 15 paths, repeats included. The choices were of these sorts: end on; side on. 5 of the lowest paths were then tried in DFT. The record gives one that runs downhill from the gas if there is one, and otherwise the lowest, preferring those without side reactions. Each saddle has a negative curvature in DFT, and was followed down on both sides. A lower path, or another reaction altogether, may exist. Any barrier between the gas and the path's start wasn't searched for in DFT. Beside those counts, a second search from 40 new starts, with another learned potential, offered DFT no further path. Paths that begin after some other reaction were refused. DFT also relaxed an adsorbed form that an earlier search had met on this surface, for this step or another. That gave the adsorbed complex.", "zero_point_terms": "They are harmonic, from the vibrations of 12 atoms at and around the reacting bonds, with all the others held. DFT's are from central differences of 0.03 Å, which soften the turning of an X–H, so that a free H₂'s or HF's reads up to about 200i cm⁻¹. "}, "known_errors": ["Where 17 saddles from the same search were set against experiments, mostly for small molecules on silicon and metals, r²SCAN+rVV10's energy from the gas was off by 0.38 eV on average (70% of their mean size), and too low in 16. Against seven measured activation energies of eliminations from silanes, halodisilanes and germanes in the gas, r²SCAN+rVV10 with zero-point terms was off by 0.18 eV on average (8%), and missed our mark on the changes between like reactions (0.28 eV off, or about 100% of their mean size). On those molecules ωB97M-V (7%) and CCSD(T) (5%) met our marks. The highest step of one atom's removal didn't predict the measured activation energies of eight whole etches of Si and SiO₂, and missed our mark. Three of those, all by halogens or their atoms, had a stage for which no path to a stable product was found, and the other five were off by 0.8 eV on average (about 80%). These checks, and any counts of repeated searches, are from calculations in our DFT code, another code. The quickest 26 of 28 steps that were searched afresh in both codes had the same sort of outcome, though in one a search found only a part of the path. Their r²SCAN+rVV10 barriers and other energies differed by a mean 0.018 eV (under 2%), and by at most 0.05 eV but for two reaction energies (0.13 and 0.28 eV), whose searches probably found different products. The other 2 weren't compared.", "In a random 44 steps with a whole barrier, a harder search from another seed moved that by a mean 0.04 eV (3%), and lowered no highest saddle by over 0.05 eV, but in two it found only a barrier 0.3 or 0.5 eV (5 or 48%) higher. Of eight with a partial or stray path, it lowered one by 1.05 eV (75% of those barriers' mean). Of 11 with no barrier, it gave a saddle in one. ", "Energies are electronic ones, extrapolated to no smearing, with no zero-point, thermal or entropy terms and no spin–orbit coupling. They hold for this slab and coverage, and the slab's size wasn't varied for this case.", "Only this bond was searched, so the etchant may react more easily at another. "], "doubts": ["The alloy is one random arrangement, with each layer half Ge and every dimer Si–Ge, whereas Ge gathers at a real face.", "Some of these results are doubtful; see the notes after them."], "reacting_bonds": {"mechanism_searched": "A search for the cleavage of just this bond found no path from the whole etchant and surface. So this one asked only for one O–O bond's parting beside it, and the equation tells what followed.", "how_the_search_began": "side on", "bonds_to_break": ["O81–O82"], "pairs_that_the_search_drew_together": ["Si55–O81", "Ge54–O82"], "bonds_free_to_break_or_stay": ["Si55–Ge54"]}, "outcome": "One saddle was found on the path.", "values": [{"quantity": "barrier"}, {"quantity": "saddle's energy from the gas"}, {"quantity": "reverse barrier"}, {"quantity": "largest rise"}, {"quantity": "adsorption energy", "definition": "The energy of the adsorbed complex less that of the reactants apart. It's negative where the gas binds, before it reacts. Only places near the reacting sites were searched.", "eV": {"r²SCAN+rVV10": -0.33, "HSE06-D3(BJ)": -0.28, "rev-vdW-DF2": -0.3, "RPBE": 0.11}, "agreement": "The slab's 3 methods with dispersion agree on the sign, and span 0.05 eV, or 15% of r²SCAN+rVV10's value. RPBE, without dispersion, has the opposite sign to r²SCAN+rVV10.", "zero_point_term_to_add_eV": {"r²SCAN+rVV10": 0.03}}, {"quantity": "reaction energy", "definition": "The energy of the path's end less that of the reactants apart. It's negative where the step releases energy. The product is the minimum in which this path ends, and may not be the lowest.", "eV": {"r²SCAN+rVV10": -4.74, "HSE06-D3(BJ)": -4.55, "rev-vdW-DF2": -4.44, "RPBE": -3.91}, "agreement": "The slab's 3 methods with dispersion agree on the sign, and span 0.30 eV, or 6% of r²SCAN+rVV10's value. RPBE, without dispersion, has the same sign as r²SCAN+rVV10.", "zero_point_term_to_add_eV": {"r²SCAN+rVV10": 0.01}}], "states": {"about": "All of these are r²SCAN+rVV10's, unless a key names another method. An atom's number is its place in the cell, and a bonded neighbour is any atom within about 1.3 times the sum of the covalent radii, which at a saddle can be a mere contact. Energies count from the surface before the step, with any arriving gas far away. An imaginary wavenumber is from DFT's curvature along a direction that the optimiser's model gave, so its size is roughly a lower limit. Stiff vibrations are the harmonic ones above 1300 cm⁻¹, of the atoms around the reacting bonds alone. A slab's gap and edges are those of the whole thin slab at its k-points, surface states and underside included, so they aren't the material's own. Those points omit Γ, so they can overstate even the slab's gap, and serve only to compare states. Where a molecule has no bound empty level, its LUMO is a state of its box. The dipole is the whole cell's, and is positive where its positive end is on top. Bader's charges are left out where their basins were doubtful, and on a slab with covalent bonds between like atoms, where their signs can mislead. Hirshfeld's are on another scale, and are usually several times smaller. ", "in_order": [{"state": "the surface before the step", "is": "a minimum", "lengths_Å": {"Si55–Ge54": 2.46}, "stiff_vibrations_per_cm": [2058, 2155], "bonded_neighbours_Å": {"Ge54": "H78 1.54, Si43 2.40, Si55 2.46, Ge46 2.44", "Si55": "H79 1.49, Si47 2.35, Si48 2.36, Ge54 2.46"}, "hirshfeld_charges_e": {"Ge54": 0.06, "Si55": 0.07}, "gap_eV": {"r²SCAN+rVV10": 1.68, "HSE06-D3(BJ)": 2.07}, "band_edges_from_the_vacuum_eV": {"r²SCAN+rVV10": {"highest_filled": -5.06, "lowest_empty": -3.38}, "HSE06-D3(BJ)": {"highest_filled": -5.24, "lowest_empty": -3.17}}, "dipole_e_Å": 0.01}, {"state": "the arriving gas", "is": "a molecule of H₂O₂", "lengths_Å": {"O81–O82": 1.45}, "stiff_vibrations_per_cm": [1326, 1430, 3721, 3733], "bonded_neighbours_Å": {"O81": "H83 0.97, O82 1.45", "O82": "H84 0.97, O81 1.45"}, "hirshfeld_charges_e": {"O81": -0.16, "O82": -0.16}, "homo_lumo_gap_eV": {"r²SCAN+rVV10": 5.91, "HSE06-D3(BJ)": 7.35}}, {"state": "the adsorbed complex", "is": "a minimum off the path, the lowest that was found with the gas whole, which may lie at another site", "energy_eV": -0.33, "lengths_Å": {"O81–O82": 1.45, "H83–H80": 1.82, "H84–H77": 2.04}, "stiff_vibrations_per_cm": [1344, 1416, 2072, 2155, 3597, 3651], "bonded_neighbours_Å": {"H77": "Si53 1.50", "H80": "Ge56 1.56", "O81": "H83 0.97, O82 1.45", "O82": "H84 0.97, O81 1.45", "H83": "O81 0.97", "H84": "O82 0.97"}, "hirshfeld_charges_e": {"H77": -0.07, "H80": -0.06, "O81": -0.15, "O82": -0.13, "H83": 0.12, "H84": 0.13}, "gap_eV": {"r²SCAN+rVV10": 1.68, "HSE06-D3(BJ)": 2.07}, "dipole_e_Å": -0.07}, {"state": "the path's start", "is": "a minimum", "energy_eV": -0.26, "lengths_Å": {"O81–O82": 1.45, "Si55–O81": 3.45, "Ge54–O82": 3.76, "Si55–Ge54": 2.45}}, {"state": "the saddle", "is": "a saddle", "energy_eV": 0.4, "lengths_Å": {"O81–O82": 1.71, "Si55–O81": 3.68, "Ge54–O82": 3.64, "Si55–Ge54": 2.45}, "imaginary_wavenumber_per_cm": 370, "stiff_vibrations_per_cm": [2002, 2158, 3639, 3697], "bonded_neighbours_Å": {"Ge54": "H78 1.55, Si43 2.39, Si55 2.45, Ge46 2.45", "Si55": "H79 1.49, Si47 2.35, Si48 2.36, Ge54 2.45", "O81": "H83 0.97, Si53 1.95", "O82": "H84 0.97"}, "hirshfeld_charges_e": {"Ge54": 0.05, "Si55": 0.07, "O81": -0.09, "O82": -0.21}, "gap_eV": {"r²SCAN+rVV10": 0.93, "HSE06-D3(BJ)": 1.48}, "dipole_e_Å": -0.09, "other_bonds_since_the_reactants": "Si53–O81 formed"}, {"state": "the path's end", "is": "a minimum", "energy_eV": -4.74, "lengths_Å": {"O81–O82": 2.79, "Si55–O81": 4.32, "Ge54–O82": 3.45, "Si55–Ge54": 2.45}, "stiff_vibrations_per_cm": [1625, 2090, 2188, 3585, 3846], "bonded_neighbours_Å": {"Ge54": "H78 1.53, Si43 2.40, Si55 2.45, Ge46 2.45", "Si55": "H79 1.49, Si47 2.35, Si48 2.36, Ge54 2.45", "O81": "Si53 1.65, Ge50 1.85", "O82": "H84 0.96, H83 0.97"}, "hirshfeld_charges_e": {"Ge54": 0.07, "Si55": 0.08, "O81": -0.3, "O82": -0.29}, "gap_eV": {"r²SCAN+rVV10": 1.67, "HSE06-D3(BJ)": 2.07}, "dipole_e_Å": 0.06, "other_bonds_since_the_reactants": "Ge50–O81, Si53–O81 and O82–H83 formed, and Ge50–Si53 and O81–H83 parted"}]}, "structures": {"about": "Positions in Å of the reacting groups and the atoms that hold them, with the vacuum along +z. The minima and saddles are r²SCAN+rVV10's. The slab is periodic in its plane, so two bonded atoms may be printed a cell apart.", "the path's start": "Si43 4.09 9.78 13.84; Ge46 1.28 6.97 13.96; Si47 -1.29 9.60 13.94; Si48 1.46 12.35 13.83; Ge50 -2.28 7.77 15.14; Si53 -0.55 6.04 15.17; Ge54 2.27 8.88 15.11; Si55 0.51 10.59 15.08; H78 2.73 8.57 16.56; H79 0.19 11.02 16.48; O81 -0.09 8.22 17.51; O82 0.92 7.71 18.42; H83 -0.33 9.05 17.95; H84 1.72 7.87 17.90", "the saddle": "Si43 4.10 9.80 13.82; Ge46 1.29 6.95 13.98; Si47 -1.29 9.61 13.93; Si48 1.45 12.36 13.83; Ge50 -2.35 7.82 15.12; Si53 -0.43 6.01 15.36; Ge54 2.29 8.89 15.09; Si55 0.52 10.59 15.08; H78 2.76 8.62 16.54; H79 0.20 10.98 16.49; O81 -0.31 7.40 16.73; O82 0.82 7.32 18.02; H83 -1.05 7.33 17.35; H84 1.46 7.93 17.61", "the path's end": "Si43 4.07 9.77 13.84; Ge46 1.31 6.97 13.96; Si47 -1.27 9.66 13.93; Si48 1.46 12.34 13.82; Ge50 -2.58 8.08 15.17; Si53 -0.31 5.80 15.26; Ge54 2.27 8.88 15.16; Si55 0.53 10.61 15.12; H78 2.71 8.55 16.59; H79 0.18 11.08 16.48; O81 -1.42 6.83 15.90; O82 -0.01 8.43 17.70; H83 -0.60 7.78 17.27; H84 -0.34 8.53 18.60"}, "notes_on_the_results": {"doubts": ["By the path's end, Ge50–Si53 and O81–H83 parted too. The search didn't ask for that, and the energies include it."]}, "run_times": ["search for the step's paths with the learned potential PET-MAD and D3(BJ), 2 runs (84 atoms): 994 to 8,702 s each on 16 vCPUs (AMD EPYC, Intel Xeon).", "starts for a second search with the learned potential PET-MAD and D3(BJ), 2 runs (84 atoms): 163 to 237 s each on 8 vCPUs (AMD EPYC, Intel Xeon).", "searches for saddles and their ends with a learned potential, and not DFT, 2 runs (84 atoms): 58 to 256 s each on one shared H100.", "r²SCAN+rVV10 relaxation in VASP, with the learned potential PET-MAD choosing the steps, 14 runs (80 to 84 atoms): 278 to 723 s each on 32 vCPUs (AMD EPYC, Intel Xeon).", "r²SCAN+rVV10 single point in VASP, after a rough start in RPBE, 17 runs (80 to 84 atoms): 232 to 2,213 s each on 32 vCPUs (AMD EPYC, Intel Xeon).", "r²SCAN+rVV10 relaxation of a molecule in VASP, with the learned potential PET-MAD choosing the steps (4 atoms): 272 s on 8 vCPUs (AMD EPYC).", "r²SCAN+rVV10 single point of a molecule in VASP, after a rough start in RPBE (4 atoms): 99 s on 8 vCPUs (AMD EPYC).", "r²SCAN+rVV10 search for saddles and their ends in VASP, with the learned potential PET-MAD choosing the steps, 2 runs (84 atoms): 10,124 to 16,182 s each on 32 vCPUs (AMD EPYC, Intel Xeon).", "search for the lowest product with the learned potential PET-MAD and D3(BJ) (84 atoms): 406 s on 16 vCPUs (AMD EPYC).", "rev-vdW-DF2 single point of a molecule in VASP, after a rough start in RPBE (4 atoms): 37 s on 8 vCPUs (AMD EPYC).", "RPBE single point of a molecule in VASP, after a rough start in RPBE (4 atoms): 22 s on 8 vCPUs (AMD EPYC).", "HSE06-D3(BJ) single point of a molecule in VASP, after a rough start in RPBE (4 atoms): 30 s on 8 vCPUs (AMD EPYC).", "rev-vdW-DF2 single point in VASP, after a rough start in RPBE, 7 runs (80 to 84 atoms): 264 to 1,741 s each on 16 vCPUs (AMD EPYC, Intel Xeon).", "RPBE single point in VASP, after a rough start in RPBE, 7 runs (80 to 84 atoms): 142 to 479 s each on 16 vCPUs (AMD EPYC, Intel Xeon).", "HSE06-D3(BJ) single point in VASP, after a rough start in RPBE, 7 runs (80 to 84 atoms): 853 to 4,138 s each on 32 vCPUs (AMD EPYC, Intel Xeon).", "r²SCAN+rVV10 force constants by finite differences in VASP, 7 runs (80 to 84 atoms): 3,660 to 7,665 s each on 32 vCPUs (AMD EPYC).", "r²SCAN+rVV10 force constants by finite differences in VASP (4 atoms): 442 s on 8 vCPUs (AMD EPYC).", "search for open lines to the bond with the learned potential PET-MAD and D3(BJ) (84 atoms): 853 s on 16 vCPUs (AMD EPYC).", "r²SCAN+rVV10 search for a direct attack in VASP, with the learned potential PET-MAD choosing the steps, 2 runs (84 atoms): 2,953 to 3,237 s each on 32 vCPUs (AMD EPYC).", "search for an intact product with the learned potential PET-MAD and D3(BJ) (84 atoms): 531 s on 16 vCPUs (AMD EPYC)."]}